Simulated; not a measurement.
{"formula": "KBi2CuS4", "space_group": "Cmc2_1", "property": "relaxed structure and formation energy", "method": {"name": "r²SCAN", "program": "dft", "known_error": "On compounds other than oxides and halides in our tests, it missed measured formation enthalpies by 0.06 eV per atom and volumes by 1.6% on average. Its competing phases and elements may have used any of our builds. Put on one zero, their energies agreed within 0.13 meV per atom in nine of ten, but about one magnetic run in fifty ended in another state."}, "notes": ["A learned potential took the relaxation's first steps, and DFT finished it. No distortion of lower symmetry was looked for, except any that an order of spins or orbitals brings, so the crystal may be unstable against one.", "The values with spin–orbit coupling rest on a further run, with no atom moved. All the others leave it out. In our tests on four compounds of Pb, formation energies lay 0.12 eV per atom below measured enthalpies on average without the coupling, and 0.03 below with it.", "The hull is built from a list of measured and predicted phases of these elements, in the same method. Most of those were relaxed by a learned potential and then loosely by DFT, which in a few left the potential's cell as it was.", "In our tests the cohesive energies of 22 transition metals missed by 0.4 eV per atom on average, and a compound carries its elements' errors in proportion.", "Without spin–orbit coupling, which lowers free atoms of Tl, Pb, Bi and Po, the cohesive energy is too high.", "A label such as Bi1 counts that element's sites, in the structure's order.", "The formation energy is relative to bcc K, rhombohedral Bi, fcc Cu and orthorhombic S₈.", "Our list of phases has no other structure of this formula, so none was compared.", "Its two gaps alone don't show whether spin–orbit coupling has inverted the bands.", "r²SCAN puts Cu's and Ag's filled d levels too high, so such a compound's gap is typically 0.6 to 1.1 eV too narrow, and can close.", "With spin–orbit coupling a gap in r²SCAN is usually too narrow, unless the bands are inverted, so it needn't be nearer the real one than the gap without."], "structure": {"cell": {"a": 4.022, "b": 13.821, "c": 14.33}, "sites": [["K", "4a", 0, 0.1112, 0], ["Bi", "4a", 0, 0.3493, 0.2098], ["Bi", "4a", 0, 0.3817, 0.827], ["Cu", "4a", 0, 0.1486, 0.5262], ["S", "4a", 0, 0.0158, 0.78], ["S", "4a", 0, 0.2546, 0.373], ["S", "4a", 0, 0.2671, 0.6431], ["S", "4a", 0, 0.4289, 0.0065]], "relaxed_in": "r²SCAN", "before_relaxation": {"source": "a measured one from the Crystallography Open Database", "space_group": "Cmc2_1", "cell": {"a": 4.027, "b": 13.77, "c": 14.259}, "sites": [["K", "4a", 0, 0.1122, 0], ["Bi", "4a", 0, 0.3455, 0.2114], ["Bi", "4a", 0, 0.3857, 0.828], ["Cu", "4a", 0, 0.1484, 0.5247], ["S", "4a", 0, 0.0168, 0.779], ["S", "4a", 0, 0.2556, 0.3725], ["S", "4a", 0, 0.2681, 0.6415], ["S", "4a", 0, 0.4318, 0.0046]]}}, "values": {"formation_energy_eV_per_atom": -0.646, "energy_above_hull_meV_per_atom": 1, "cohesive_energy_eV_per_atom": 3.29, "band_gap_eV": 0.88, "gap_is_direct": true, "least_direct_gap_eV": 0.88, "density_g_per_cm3": 5.41, "volume_Å3_per_atom": 24.9, "magnetic_order": "none", "formation_energy_with_spin_orbit_eV_per_atom": -0.566, "band_gap_with_spin_orbit_eV": 0.3, "least_direct_gap_with_spin_orbit_eV": 0.3, "dimensions_of_bonding": 3, "is_polar": true, "nearest_neighbours_Å": {"Cu–S": 2.3, "Bi–S": 2.65, "K–S": 3.23}, "neighbours": {"K": "7 S at 3.23 to 3.42 Å", "Bi1 and Bi2": "6 S at 2.65 to 3.11 Å [BiS₆ octahedron, uneven bonds, angles 82 to 98°]", "Cu": "4 S (2 at 2.30, 1 at 2.34 and 1 at 2.64 Å) [CuS₄ tetrahedron, uneven bonds, angles 99 to 122°]", "S1": "4 Bi (2 at 2.82 and 2 at 2.92 Å) and 1 K at 3.42 Å", "S2": "1 Cu at 2.64 Å, 3 Bi (1 at 2.68 and 2 at 2.83 Å) and 2 K at 3.29 Å", "S3": "1 Cu at 2.34 Å, 3 Bi (2 at 2.75 and 1 at 3.08 Å) and 2 K at 3.33 Å", "S4": "2 Cu at 2.30 Å (122° apart), 2 Bi at 2.65 and 3.11 Å and 2 K at 3.23 Å"}, "shortest_distances_of_other_pairs_Å": {"Bi–Cu": 3.31, "K–Cu": 3.61}, "lowest_mixture_of_other_formulas": [{"formula": "BiCuS2", "space_group": "Pnma", "share_of_atoms": 0.5, "formation_energy_eV_per_atom": -0.361, "structure_is_from": "the Materials Project"}, {"formula": "KBiS2", "space_group": "R-3m", "share_of_atoms": 0.5, "formation_energy_eV_per_atom": -0.932, "structure_is_from": "the Materials Project"}], "energy_above_that_mixture_meV_per_atom": 1}, "measured": ["Measured at an unlisted temperature: a = 4.027 Å, b = 13.770 Å and c = 14.259 Å (Yang et al., Journal of Solid State Chemistry 155, 243, 2000; COD 1527007). The relaxed volume is 0.7% larger. In the measured cell, the relaxed fractional coordinates put every atom within 0.06 Å of its measured place.", "Measured: volume 24.71 Å³/atom (diffraction)."], "notes_on_the_results": {"notes": ["Through its 6 S, each Bi shares edges with 5 Bi and 2 Cu, and corners with 3 Bi (Bi–S–Bi 145 to 174°) and 1 Cu. Through its 4 S, Cu shares edges with 4 Bi, and corners with 2 Bi and 2 Cu (Cu–S–Cu 122°). That count leaves out K.", "The relaxed crystal is itself among the listed phases, one from the Materials Project, and the Materials Project or the COD lists a sample in its space group.", "No moments survive from a start with parallel spins.", "The band gap is direct, at the zone-boundary point k = (0, 1, 0). Here k is in the reciprocal axes of the conventional cell."]}, "run_times": {"relaxation_and_ground_state": ["r²SCAN single point, 3 runs (16 atoms): from 24 s (40 k-points) to 35 s (96 k-points) on 4 vCPUs (AMD EPYC), summing to 86 s.", "r²SCAN relaxation (16 atoms, 48 k-points, 8 steps): 24 s on 16 vCPUs (AMD EPYC).", "r²SCAN single point with band energies (16 atoms, 80 k-points, bands at 85 k-points): 29 s on 16 vCPUs (AMD EPYC).", "r²SCAN single point with band energies (16 atoms, 80 k-points, bands at 11 k-points): 36 s on 4 vCPUs (AMD EPYC).", "r²SCAN+SOC single point with band energies, 2 runs (16 atoms, 40 k-points): 35 s (with a search for the band edges over many further k-points) and 39 s (bands at 11 k-points) on 16 vCPUs (AMD EPYC).", "Together these used 42 vCPU-minutes."]}}